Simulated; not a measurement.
{"formula": "CsK2NpO4", "space_group": "C2/m", "property": "band gap", "method": {"name": "HSE06, without phonons or spin–orbit coupling", "program": "dft", "known_error": "We have no test on such magnets, and in our tests on four magnetic dioxides of actinides HSE06 missed the measured gap by 0.3 eV on average."}, "notes": ["The least direct gap is taken within one spin.", "Spin–orbit coupling, which is left out, splits a partly filled f shell, and may change this gap markedly.", "Coordinates of k are in the reciprocal axes of the conventional cell.", "The remaining notes are on the crystal's structure and ground state.", "A partly filled 5f shell has several states in r²SCAN, and a calculation can end in one that is up to 0.1 eV per atom above the lowest, with another gap and another ranking of the magnetic orders.", "The ground state's moments on neptunium are the spins alone, without the orbital moments that spin–orbit coupling brings. The real moments on neptunium, and their order, may be quite different, or they may vanish.", "r²SCAN puts the filled 5f levels of neptunium too high and the empty ones too low, so the real gap may be much wider than r²SCAN's, as it was by 1.5 to 2 eV in our tests of three dioxides.", "r²SCAN can choose the wrong magnetic order, or give one to a crystal that really has none."], "caution": "The crystal's structure or ground state is in some doubt; see the notes after the results.", "values": {"band_gap_eV": 2.79, "gap_type": "indirect, but nearly direct", "valence_top_at": "zone-boundary point k = (1, 0, 0)", "conduction_bottom_at": "zone-boundary point k = (0, 0, 0.5)", "least_direct_gap_eV": 2.81, "least_direct_gap_at": "zone-boundary point k = (0, 0, 0.5)", "band_gap_with_spin_orbit_eV": null}, "structure": {"cell": {"a": 12.374, "b": 3.598, "c": 7.315, "beta": 99.09}, "sites": [["Cs", "2a", 0, 0, 0], ["K", "4i", 0.2501, 0, 0.7062], ["Np", "2d", 0, 0.5, 0.5], ["O", "4i", 0.0952, 0, 0.4065], ["O", "4i", 0.4009, 0, 0.2597]], "relaxed_in": "r²SCAN", "starting_structure": "a calculated one from the Alexandria database"}, "ground_state": {"method": "r²SCAN", "program": "dft", "energy_above_hull_meV_per_atom": 30, "band_gap_eV": 1.01, "band_gap_with_spin_orbit_eV": 0.94, "magnetic_order": "ferromagnetic", "kind_of_order_is_decided_in_this_method": false}, "notes_on_the_results": {"notes": ["Both edges belong to the majority spin.", "HSE06 with spin–orbit coupling isn't set up here for magnets. The change that the coupling makes in r²SCAN would leave a gap of 2.73 eV, but what it does to this partly filled shell there needn't hold in HSE06.", "The remaining notes are on the crystal's structure and ground state.", "The magnetic order is undecided, since the lowest states are too close to rank with confidence.", "The gap depends on the order: in r²SCAN and on the same k-points, another state, with opposed spins and no net moment, has a gap that is 0.12 eV wider."]}, "run_times": {"this_property": ["HSE06 single point with band energies, 2 runs (8 atoms, 48 k-points, bands at 2 k-points, spin-polarised): 2.2 to 12 min each on 16 vCPUs (Intel Xeon).", "PBEsol+U single point, 2 runs (8 atoms, 16 k-points, spin-polarised): 8 s each on 4 vCPUs (Intel Xeon).", "PBEsol+U search for the lowest filling of the orbitals (8 atoms, 16 k-points, spin-polarised, light settings): 64 s on 4 vCPUs (Intel Xeon).", "Together these used 3.9 vCPU-hours."]}}